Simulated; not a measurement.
{"formula": "Na4FeO3", "space_group": "Cc", "property": "magnetic ground state among collinear orders", "method": {"name": "r²SCAN+U (U = 2.5 eV on Fe)", "program": "dft", "known_error": "On oxides and halides with a U in our tests, it told rightly whether a magnet has a net moment or is an antiferromagnet in 158 of 184, missed measured ordered moments by 0.3 μB on average, and gave an order to 10 of 11 that really have none. Its competing phases and elements may have used one too. Put on one zero, their energies agreed within 0.13 meV per atom in nine of ten, but about one magnetic run in fifty ended in another state."}, "notes": ["The moments are spins alone, and a site's is that within a sphere whose radius is about 0.4 of its atom's shortest bond.", "A label such as O1 counts that element's sites, in the structure's order.", "In our tests on oxides, the gap in r²SCAN with a U missed measured ones by 0.5 eV on average, and was about as often too wide as too narrow."], "caution": "Some of these results are doubtful; see the notes after them.", "structure": {"cell": {"a": 10.924, "b": 5.774, "c": 8.154, "beta": 113.62}, "sites": [["Na", "4a", 0, 0.1558, 0], ["Na", "4a", 0.0754, 0.2884, 0.6844], ["Na", "4a", 0.174, 0.1604, 0.4002], ["Na", "4a", 0.2698, 0.3377, 0.086], ["Fe", "4a", 0.4032, 0.148, 0.7851], ["O", "4a", 0.0673, 0.4989, 0.9254], ["O", "4a", 0.2331, 0.0105, 0.6881], ["O", "4a", 0.4468, 0.4499, 0.7367]], "relaxed_in": "r²SCAN+U (U = 2.5 eV on Fe)", "starting_structure": "a calculated one from the Materials Project"}, "values": {"magnetic_order": "antiferromagnetic", "kind_of_order_is_decided_in_this_method": true, "net_moment_μB_per_formula_unit": 0.0, "site_moments_μB": {"Fe": [3.26, -3.26], "O1": [0.12, -0.12], "O2": [0.11, -0.11], "O3": [0.13, -0.13]}, "list_of_orders": [{"order": "the ground state's order (spins opposed in all of the Fe–Fe pairs at 4.42 Å, half at 5.48 Å and half at 6.18 Å)", "energy_meV_per_magnetic_atom": -7.0}, {"order": "spins opposed in all of the Fe–Fe pairs at 4.42 Å, none at 5.48 Å and all at 6.18 Å", "energy_meV_per_magnetic_atom": -6.8}, {"order": "spins opposed in all of the Fe–Fe pairs at 4.42 Å, all at 5.48 Å and none at 6.18 Å", "energy_meV_per_magnetic_atom": -6.6}, {"order": "spins opposed in half of the Fe–Fe pairs at 4.42 Å, half at 5.48 Å and none at 6.18 Å", "energy_meV_per_magnetic_atom": -3.2}, {"order": "parallel spins", "energy_meV_per_magnetic_atom": 0}]}, "ground_state": {"method": "r²SCAN+U", "program": "dft", "energy_above_hull_meV_per_atom": 0}, "notes_on_the_results": {"notes": ["By their coarse meshes of k-points, the list's energies can be several meV off.", "The lowest calculated mixture of competing phases rests on the fitted energy of Fe, with which that metal's compounds are usually off by 0.1 eV for each of its atoms, and seldom by over 0.3. Alloys and other metal-rich compounds of Fe are left out in r²SCAN+U, and one of them might lower the mixture.", "Spins are opposed in all of the Fe–Fe pairs at 4.42 Å and in half at 5.48 Å. The spins form (110) layers 1.5 to 3.5 Å apart, two up and two down.", "This is the lowest state found from 11 collinear starts. The list's distances and energies, per Fe, are from rougher runs with fewer k-points, on the structure relaxed from parallel spins. With the full k-points, and relaxed only where that promised a gain, this state lies 7.0 meV per Fe below parallel spins. Relaxing this order promised next to no gain, so its structure is the one to which the parallel start relaxed. The list leaves out further states, from −2.4 up.", "The electrons with a U may settle in several states, and this is the lowest that a search found in this cell."]}}